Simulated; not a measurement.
{"formula": "Y3Cu3Sb4", "space_group": "I-43d", "property": "point defect", "of": {"defect": "Sb vacancy"}, "method": {"name": "DD-RSH-CAM supercell at one k-point, with the atoms held where r²SCAN left them after a search in PBEsol, and corrected for its size", "program": "VASP 6.6.1, with our DFT code for the band gap and the permittivities, and pydefect 0.10.1 for the correction", "known_error": "Seven anion vacancies' levels were 0.2 eV from measured ones on average."}, "notes": ["Those differ slightly, which adds to the error of any difference between the runs, and can by itself fail a check.", "Charges from +3 to −3 were calculated, in a supercell of 60 atoms whose images lie 9.6 Å apart. There, at one mean-value k-point, away from Γ, VASP relaxed 20 defect structures with PBEsol, and then, with r²SCAN, the best at each charge that the defect held. A relaxation stops, often at its first step in the second functional, once it is predicted to gain under 4 meV more in the first or 8 meV in the second, and that gain is counted. One that runs out of steps may have up to 50 meV left. The size correction (after Kumagai and Oba) uses a static permittivity of 28, from our DFT code's perturbation theory with r²SCAN. That functional gives this crystal a direct gap of only 0.48 eV, so the permittivity is a rough one, from a coarse k-mesh that avoids the points of high symmetry."], "caution": "Some of these results are doubtful; see the notes after them.", "structure": {"cell": {"a": 9.569}, "sites": [["Y", "12a", 0.375, 0, 0.25], ["Cu", "12b", 0.875, 0, 0.25], ["Sb", "16c", 0.0782, 0.0782, 0.0782]], "relaxed_in": "r²SCAN", "starting_structure": "a calculated one from the Materials Project"}, "values": {"host_band_gap_eV": 0.42}, "ground_state": {"method": "r²SCAN", "program": "our DFT code", "energy_above_hull_meV_per_atom": 8, "magnetic_order": "none"}, "notes_on_the_results": {"notes": ["VASP then ran DD-RSH-CAM on six of the defect's structures and on the perfect cell, with the atoms held. Those are the states that were stable in r²SCAN or might become so, and the hybrid hasn't tested any other charge. The valence-band top is the perfect cell's highest level, moved by r²SCAN's step from its k-point to the true top, and the gap of 0.4 eV is DD-RSH-CAM's by our DFT code. These values leave out spin–orbit coupling, which narrows the ground state's gap by 0.09 eV. DD-RSH-CAM's share of exact exchange falls from 100% at short range to 4% at long range, which is the inverse of the crystal's electronic permittivity, and is half way between at 0.4 Å. In our tests DD-RSH-CAM gives Cu₂O its measured gap, but makes those of CuCl, CuBr and CuI 0.5 to 0.8 eV too wide.", "At a charge of +1 it was run only without spin, between two states that have spin. So a lower state there may have been missed, and the level that skips it isn't settled.", "A carrier is widely spread in the hybrid. In so small a cell its exchange with itself and the size correction then make its level too deep, so that isn't settled.", "As the Fermi level rises through the gap, the defect's charge seems to go from +2 to 0. (+2/0) isn't settled, and came out 0.00 eV above the valence-band top and 0.42 eV below the conduction-band bottom. It takes more than one electron at once, but there the charge +1 lies 0.08 eV higher, so near that a negative U isn't shown. No negative state was found to be stable in the gap (though the crossing (0/−1) lies only 0.05 eV inside the conduction band).", "Counting from the valence-band top, the study from r²SCAN's energies, in HSE06's gap of 0.6 eV, has (+1/0) at 0.09 eV; (0/−1) at 0.27 eV. That puts (+1/0) 0.54 eV and (0/−1) 0.36 eV below HSE06's conduction-band bottom.", "At a charge of +2, with one unpaired electron and 41% of the atoms' spin on four Y, its 3 nearest Cu (at first 2.65 Å away) move about 0.1 Å outwards. At a charge of 0, with one unpaired electron, one Cu atom nearby moves 2.9 Å, into the empty site, and then has 2 Cu at 2.46 to 2.49 Å and 5 Y at 2.91 to 3.46 Å.", "At a charge of +2 a carrier has a wide orbital, which in so small a cell gains up to 0.08 eV too much by exchange with itself, so it may be bound that much less.", "That near the valence-band top, and at so high a charge, (+2/0) may not lie in the gap at all, given the error of the correction for the cell's size.", "At a charge of 0 it has in effect become Cu on Sb's site beside a vacancy of Cu. No barrier to that change was calculated, so a plain vacancy may persist, with other levels. Only the nearest neighbours are listed, so longer bonds may be left out.", "The remaining notes are on the crystal's structure and ground state.", "In r²SCAN, a gap as narrow as this crystal's is often half the real one, or less."]}, "run_times": {"this_property": ["Our DFT code, r²SCAN DFPT permittivity and Born charges with their ground state (20 atoms, 5×5×5 k-mesh, further k-points of its own for the field's response): 1.7 min on 16 vCPUs (AMD EPYC).", "Our DFT code, RPA@r²SCAN dielectric matrix at one q-point with its ground state (20 atoms, 1 k-point, 1,828 empty bands, 150 eV screening cutoff): 60 s on 16 vCPUs (AMD EPYC).", "Our DFT code, DD-RSH-CAM single point (20 atoms, 32 k-points): 2.7 min on 16 vCPUs (AMD EPYC).", "Our DFT code, DD-RSH-CAM's screened stand-in single point with band energies (20 atoms, 32 k-points, bands at 1 k-point): 3.3 min on 16 vCPUs (AMD EPYC).", "Our DFT code, r²SCAN single point (20 atoms, 3×3×3 k-mesh): 8 s on 4 vCPUs (Intel Xeon 6975P-C).", "Our DFT code, HSE06 single point with band energies (20 atoms, 32 k-points, bands at 1 k-point): 2.5 min on 16 vCPUs (AMD EPYC).", "Our DFT code, r²SCAN single point with band energies (20 atoms, 4×4×4 k-mesh, bands at 4 k-points): 22 s on 4 vCPUs (AMD EPYC).", "Our DFT code, r²SCAN DFPT permittivity and Born charges with their ground state (20 atoms, 3×3×3 k-mesh): 4.9 min on 16 vCPUs (AMD EPYC).", "Our DFT code, r²SCAN DFPT Γ-point phonons with their ground state (20 atoms, 3×3×3 k-mesh): 21 min on 16 vCPUs (AMD EPYC).", "pydefect, finite-size charge corrections, 28 runs: 2 to 4 s each on 4 vCPUs, summing to 69 s.", "Its runs, timed or not, include those on the perfect crystal, and the semilocal search for the defect's structures."]}}